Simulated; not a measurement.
{"formula": "Hf2V3Ir", "space_group": "R-3m", "property": "Mössbauer parameters", "of": {"nucleus": "193Ir"}, "method": {"name": "r²SCAN", "program": "dft", "known_error": "These runs use's own PAW data, which differ from the ground state's."}, "notes": ["Spin–orbit coupling is left out, which can move the gradients at and beside Hf and Ir. In our tests it moved some heavy elements' by next to nothing, and Bi's in Bi₂Se₃ by over half."], "values": {"sites": {"Ir": {"isomer_shift_mm_per_s": 2.31, "quadrupole_splitting_mm_per_s": -0.71, "Vzz_1e21_V_per_m2": -4.64, "asymmetry": 0, "Vzz_axis": "along c"}}}, "structure": {"cell": {"a": 5.135, "c": 12.724}, "sites": [["Hf", "6c", 0, 0, 0.375], ["V", "9d", 0.5, 0, 0.5], ["Ir", "3a", 0, 0, 0]], "relaxed_in": "r²SCAN", "starting_structure": "a calculated one from the Alexandria database"}, "ground_state": {"method": "r²SCAN", "program": "dft", "energy_above_hull_meV_per_atom": 0, "magnetic_order": "none"}, "notes_on_the_results": {"notes": ["The parameters are for atoms at rest. Velocities are for the γ ray of 73 keV. The splitting has the sign of eQVzz, for the ground level's tabulated quadrupole moment Q of +751 mb (Stone, IAEA, INDC(NDS)-0833, 2021).", "By Löwdin's projections in the DFT code, Ir's d orbitals hold 7.84 electrons, and dxy + dx²−y² − (dxz + dyz)/2 − dz² is 0.00, with z along the axis of Vzz. These counts move charge from anions to cations, so they compare only between sites with like neighbours, and to about 0.03 electron. A positive imbalance makes Vzz more positive, but uneven p orbitals, which aren't counted, often outweigh it.", "The isomer shift is against Ir metal, from the density at the nucleus by a straight line that is fitted to the measured shifts of 7 sites. So few sites make the known error itself unsure, and five of them are complex ions, which we calculated in salts of our own choice."]}, "run_times": {"this_property": ["r²SCAN single point with electric field gradients (6 atoms, 16×16×16 k-mesh): 2.0 min on 4 vCPUs (Intel Xeon).", "r²SCAN single point with electric field gradients on a coarser k-mesh as a check (6 atoms, 2,000 k-points): 1.8 min on 4 vCPUs (Intel Xeon).", "r²SCAN single point (6 atoms, 1,024 k-points): 19 s on 4 vCPUs (AMD EPYC).", "Together these used 17 vCPU-minutes."]}}